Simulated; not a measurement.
{"material": "amorphous Sb₅₇Ge₈S₃₅", "family": "selector and phase-change alloys", "design": {"base": "Sb", "second": "Ge", "second_percent": 8, "third": "S", "third_percent": 35, "fourth": null, "fourth_percent": 0}, "nominal_atomic_percent": {"Ge": 8.0, "S": 35.0, "Sb": 57.0}, "method": "A learned potential (a NEP) cooled 6 melts of about 100 atoms (starting temperature 1200 K) at 0.7 K/ps, under 0.3 GPa, and another, PET-MAD, annealed them. r²SCAN+rVV10 then relaxed each glass's atoms and volume at 0 K. The melts were cooled under a load, which was chosen to bring six trial glasses near their measured densities. So fast a quench leaves more disorder than a real glass has, and the composition may really crystallise or unmix. The cells were relaxed in r²SCAN+rVV10 at one k-point, without spin, first by VASP and then more tightly by our DFT code, which moved a cell's atoms by up to 0.70 Å. The density, the neighbours, the spectrum and HSE06's levels are our DFT code's, of the cells as it left them. The moduli, the formation energy and any dielectric constant are VASP's, of the cells as VASP had left them. A cell counts as relaxed if no force is over 0.15 eV/Å. A learned potential proposes how the ions follow a strain or a field, and directions in which it slides are pinned. That can leave one cell's modulus a fifth too high. The moduli are Voigt's averages, an upper bound. Neighbours are counted within 0.4 Å of the sum of their covalent radii but not across four-membered rings, and their means are over the atoms. The mean bond length averages each kind of bond's median. The formation energy is from the elements' crystals and molecules, whose runs had their own cutoff and k-meshes, with no correction. The electrons' responses are plain r²SCAN's. The spectrum is our DFT code's, of independent electrons on a 2×2×2 mesh, with the empty bands raised by HSE06's shift. Tauc's line is fitted where α is 100,000 to 400,000 per cm. The index is at 1550 nm, from that spectrum alone. The index leaves out the defects' absorption, below the Tauc gap or under 0.25 eV in r²SCAN. A nearly gapless cell's index can be a fifth from the others'. In plain r²SCAN the mean gap of the cells is 0.47 eV at Γ, but 0.24 eV on the spectrum's mesh, so a gap at Γ can overstate a cell's band gap.", "check_against_measurements": {"summary": "Against measurements on chalcogenide films and glasses, this method's mean error, and its root-mean-square error in a change, were: density 3% low and 4% (32 cases, and 1 with no value); Young's modulus 14% low and 20% (32 cases); index 7% high and 11% (18 cases); dielectric constant κ 4% high and 24% (8 cases, and 2 with no value); Tauc gap 22% low and 29% (27 cases). Over amorphous materials of all sorts, they were 1% high and 2% for 50 bond lengths, and 1% high and 13% for 53 coordination numbers. Between like materials the Tauc gap did no better than predicting no change. There were too few cases to judge dielectric constant κ. No formation energy or thermal conductivity was compared. The check didn't have our DFT code's relaxation, spectra and levels, so the errors with those are untested.", "properties": {"density": {"bar": "met", "least_change_taken_as_resolved": "10%"}, "Young's modulus": {"bar": "missed, with an error in a change of 20%, against a bar of 13% and 44% for predicting no change", "least_change_taken_as_resolved": "22%"}, "refractive index": {"bar": "missed, with an error in a change of 11%, against a bar of 3.5% and 22% for predicting no change", "least_change_taken_as_resolved": "13%"}, "mean bond length": {"bar": "missed, with an error in a change of 2.7% among films, against a bar of 2% and 22% for predicting no change", "least_change_taken_as_resolved": "4%"}, "mean coordination number": {"bar": "missed, with an error in a change of 13% (15% among films), against a bar of 10% and 69% for predicting no change", "least_change_taken_as_resolved": "17%"}}, "failed": {"Tauc gap, between like materials": "an error in a change of 29%, against a bar of 9% and 24% for predicting no change"}}, "density_g_per_cm3": {"mean": 4.953, "standard_error": 0.048, "cells": 6}, "youngs_modulus_gpa": null, "refractive_index": {"mean": 4.238, "standard_error": 0.111, "cells": 6}, "tauc_gap_ev": {"mean": 0.544, "standard_error": 0.1, "cells": 6}, "mean_coordination": {"mean": 2.79, "standard_error": 0.013, "cells": 6}, "mean_bond_length_angstrom": {"mean": 2.643, "standard_error": 0.004, "cells": 6}, "formation_energy_ev_per_atom": {"mean": -0.056, "standard_error": 0.002, "cells": 6}, "reuss_lower_bound_on_youngs_modulus_gpa": null, "neighbours": {"Ge": {"Ge": {"number": 0.208, "median_distance_angstrom": 2.612}, "S": {"number": 2.958, "median_distance_angstrom": 2.235}, "Sb": {"number": 0.792, "median_distance_angstrom": 2.7}}, "S": {"Ge": {"number": 0.676, "median_distance_angstrom": 2.235}, "Sb": {"number": 1.343, "median_distance_angstrom": 2.502}}, "Sb": {"Ge": {"number": 0.111, "median_distance_angstrom": 2.7}, "S": {"number": 0.825, "median_distance_angstrom": 2.502}, "Sb": {"number": 2.164, "median_distance_angstrom": 2.901}}}, "spectrum": {"note": "Near and below the gap it includes the defect states that so fast a quench leaves. There one cell's transition can dominate, and so coarse a mesh can exaggerate it. Points that those lowest transitions dominate are left out.", "photon_energy_ev": [1.0, 1.5, 2.0, 2.5, 3.0, 3.5], "epsilon_2": [6.458, 9.699, 12.274, 14.094, 15.03, 14.77]}, "each_cells_hse06_gap_between_levels_at_gamma_ev": [0.387, 0.717, 0.602, 0.701, 0.874, 0.669], "hse06_shift_of_the_spectrum_ev": 0.256, "each_cells_refractive_index": [4.303, 4.12, 4.457, 4.626, 4.042, 3.921], "notes_on_the_results": {"why_null": "Values of youngs_modulus_gpa and reuss_lower_bound_on_youngs_modulus_gpa that aren't known to be sound are left out.", "remarks": ["Cell 1 gave no response to a field. As VASP had left it, its gap in r²SCAN is under 0.25 eV, which is too narrow for a finite field.", "Cell 2 gave no response to a field. As VASP had left it, its Born charges missed their sum rule by over 0.1 e an atom, as a stalled run's can, and it is left out.", "Cell 3 gave no response to a field. As VASP had left it, its gap in r²SCAN is under 0.25 eV, which is too narrow for a finite field.", "Cell 4 gave no response to a field. The electrons didn't reach self-consistency.", "HSE06's highest filled and lowest empty levels at Γ may be a defect's.", "HSE06's shift is how much further apart it puts the six levels on each side of the gap, on average, than r²SCAN does.", "Tauc's line is fitted to the cells' mean r²SCAN spectrum of independent electrons, raised by HSE06's shift, where α is 100,000 to 400,000 cm⁻¹.", "The cells that have a spectrum have a mean density of 4.953 g/cm³.", "These cells' mean spectrum absorbs at the index's wavelength (α is about 50,000 cm⁻¹), so that figure is the real part."]}, "run_times": ["melt and quench on a learned NEP in LAMMPS, and an anneal on PET-MAD-S 1.6, 6 runs (98 to 102 atoms): 950 to 1,384 s each on 4 vCPUs (AMD EPYC).", "r²SCAN+rVV10 relaxation in our DFT code, 6 runs (98 to 102 atoms): 53 to 141 s each on 8 vCPUs (AMD EPYC).", "r²SCAN optical spectrum and HSE06 levels in our DFT code, 6 runs (98 to 102 atoms): 76 to 253 s each on 16 vCPUs (AMD EPYC, Intel Xeon)."]}